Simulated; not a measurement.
{"formula": "RbTl2F8", "space_group": "C2/m", "property": "orbital make-up of the electronic states", "method": {"name": "r²SCAN, with Löwdin's projections of the states", "program": "our DFT code", "known_error": "In our tests on 61 crystals, our DFT code and VASP agreed within 0.05 eV on a centre and 1 point on a share nine times in ten, but another choice of orbitals often changes a share by 10 to 60% of itself, and typically moves a centre by 0.1 eV, or by 0.3 for an early metal's d and 0.7 for a metal's p."}, "notes": ["Our DFT code projects the states on free atoms' orbitals, made orthogonal by Löwdin's method, and our own script averages over energy, so counts and shares are approximate.", "A shell's centre is the mean energy of the middle 80% of its filled states, over all its element's atoms, and its marks are the means around their 10% and 90% points. Its count includes its share of the bonds, so a formally empty shell has one too.", "What a shell has below the lowest energy that is counted, as in the 2s bands of N, O and F, is left out, so its count can be short.", "Energies are from the valence-band top, and states are counted down to −12 eV, or −17 for Rb 4p and Tl 6s. A shell may have gaps between its marks, so its centre is a mean and needn't be a level. Weight in a distant band can pull a mark far out, and the centre too.", "The shares of the highest filled and the lowest empty state are means over any states that are degenerate with them. Those within 0.3 eV can differ, since a flatter band nearby can outweigh that state.", "The rest of the states lies in shells that aren't named, such as most elements' outer s, or in no orbital, as between the atoms. Most metals' empty p shells aren't projected on, so their neighbours' counts and shares take in part of that weight.", "These states are calculated without spin–orbit coupling, which would split Rb 4p and Tl 6p.", "The remaining notes are on the crystal's structure and ground state.", "Where the moments lie on non-metals, the gap in r²SCAN can be far narrower than a hybrid functional's.", "r²SCAN can choose the wrong magnetic order, or give one to a crystal that really has none."], "caution": "The crystal's structure or ground state is in some doubt; see the notes after the results.", "values": {"filled_shells": {"Rb 4p": {"electrons_per_atom": 6.0, "centre_eV": -5.98, "lower_mark_eV": -6.1, "upper_mark_eV": -5.5}, "Tl 6s": {"electrons_per_atom": 0.6, "centre_eV": -4.37, "lower_mark_eV": -5.1, "upper_mark_eV": -3.1}, "Tl 6p": {"electrons_per_atom": 0.5, "centre_eV": -2.31, "lower_mark_eV": -3.8, "upper_mark_eV": -1.3}, "F 2p": {"electrons_per_atom": 5.5, "centre_eV": -1.32, "lower_mark_eV": -3.7, "upper_mark_eV": -0.4}}, "shares_within_0.3_eV_of_the_valence_band_top_percent": {"F 2p": 92, "the rest": 8}, "shares_within_0.3_eV_of_the_conduction_band_bottom_percent": {"F 2p": 95, "Tl 6p": 2, "Tl 6s": 1, "the rest": 3}, "shares_of_the_highest_filled_state_percent": {"F 2p": 90, "the rest": 10}, "shares_of_the_lowest_empty_state_percent": {"F 2p": 93, "Tl 6p": 3, "the rest": 3}, "other_spins_edge_below_the_valence_band_top_eV": 0.04, "other_spins_edge_above_the_conduction_band_bottom_eV": 1.59, "top_and_bottom_have_opposite_spins": false}, "structure": {"cell": {"a": 6.776, "b": 11.201, "c": 4.24, "beta": 94.33}, "sites": [["Rb", "2a", 0, 0, 0], ["Tl", "4h", 0, 0.31, 0.5], ["F", "4g", 0, 0.2604, 0], ["F", "4i", 0.4455, 0, 0.205], ["F", "8j", 0.1974, 0.1385, 0.5275]], "relaxed_in": "r²SCAN", "starting_structure": "a calculated one from the Alexandria database"}, "ground_state": {"method": "r²SCAN", "program": "our DFT code", "energy_above_hull_meV_per_atom": 6, "magnetic_order": "ferromagnetic", "kind_of_order_is_decided_in_this_method": false}, "notes_on_the_results": {"notes": ["The highest energy at which Rb 4p holds most of the states is −5.83 eV, and the next band begins 0.40 eV above that.", "The remaining notes are on the crystal's structure and ground state.", "The magnetic order is undecided, since the lowest states are too close to rank with confidence."]}, "run_times": {"this_property": ["Our DFT code, r²SCAN single point with density of states (11 atoms, 150 k-points, 1,300-point k-mesh for the density of states, spin-polarised): 25 s on 16 vCPUs (AMD EPYC)."]}}